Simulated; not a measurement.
{"formula": "Nb4Ga2C", "space_group": "Fd-3m", "property": "phonon-limited electrical resistivity", "method": {"name": "An attempt at harmonic phonons and their coupling to the electrons by linear response in r²SCAN, without spin–orbit coupling", "program": "dft", "known_error": "In our tests, several metals that have been made had an imaginary phonon in PBEsol, and of the 48 that didn't, three had one in r²SCAN."}, "values": {"resistivity_300K_microohm_cm": null}, "structure": {"origin_choice": 2, "cell": {"a": 11.931}, "sites": [["Nb", "16c", 0, 0, 0], ["Nb", "48f", 0.4315, 0.125, 0.125], ["Ga", "32e", 0.2183, 0.2183, 0.2183], ["C", "16d", 0.5, 0.5, 0.5]], "relaxed_in": "r²SCAN", "starting_structure": "a calculated one from the Alexandria database"}, "ground_state": {"method": "r²SCAN", "program": "dft", "energy_above_hull_meV_per_atom": 54, "magnetic_order": "none"}, "notes_on_the_results": {"notes": ["No value is given. In r²SCAN it has an imaginary harmonic phonon, of 11.3i meV at Γ. The crystal may distort, or be held by its atoms' own motion, or the functional may be wrong. In that phonon, Nb has 56% of the atoms' mean square displacement and Ga 44%. Of the mean square motion between Nb and its nearest neighbours (Ga and C), 12% is along the bonds and the rest across them. The run stops at the first phonon past about 2.5i meV, so any that it hadn't reached may be more strongly imaginary."]}, "run_times": {"this_property": ["r²SCAN single point, 2 runs (28 atoms): 6 s (3×3×3 k-mesh) and 47 s (6×6×6 k-mesh) on 4 vCPUs.", "r²SCAN relaxation (28 atoms, 5×5×5 k-mesh, 3 steps): 34 s on 4 vCPUs (Intel Xeon Platinum 8488C).", "r²SCAN DFPT electron–phonon coupling with its ground state, Boltzmann resistivity and Eliashberg equations, stopped early after an imaginary phonon (28 atoms, 108 k-points, 4-point q-mesh): 24 min on 60 vCPUs (Intel Xeon).", "Together these used 24 vCPU-hours."]}}